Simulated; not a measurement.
{"formula": "BaRu2Ge2", "space_group": "Fddd", "property": "Seebeck coefficient against doping and temperature", "of": {"carriers": "electrons"}, "method": {"name": "Boltzmann equation at a constant relaxation time, on HSE06's bands with spin–orbit coupling, as our own script fitted them to its levels and r²SCAN's", "program": "The DFT code and BoltzTraP2 26.3.1", "known_error": "In our tests on five undoped semimetals at 300 K, it had the wrong sign in two, and missed the measured coefficients by 8 to 79 μV/K, while it gave another, Fe₂VAl, a false gap of about 1 eV. In later tests with the DFT code on ScAs and WSi₂, whose bands overlap by over 1 eV, it had the right signs, and missed their small coefficients by up to 7 μV/K. Our only test on a doped crystal whose bands overlap by over 0.1 eV in r²SCAN was Cu₃SbSe₄, which is really a semiconductor, and there it missed measured coefficients by up to 370 μV/K."}, "notes": ["BoltzTraP2 interpolated the bands from 769 k-points that symmetry leaves distinct, and misses further points near the edges by about 8 meV.", "Each mass is that of one parabolic band with as many electrons and the same conductivity or Seebeck coefficient. Those are of the electrons alone, and count the undoped crystal's own among them.", "The values without an axis are for grains of all orientations side by side.", "While one sign of carrier conducts, the coefficient depends on how the relaxation time changes with energy, and not on its length. The second set of values has scattering in proportion to the density of states, which in doped crystals missed measurements by more, nearly always falling short, and sometimes had the wrong sign. Among undoped semimetals it had the measured sign in CoSi, NbP, NbAs, TaAs and ScAs, but on r²SCAN's bands not in Fe₂VAl.", "Doping only moves the Fermi level in the static crystal's bands, which is crude at 10²¹ per cm³. Phonon drag and polarons are left out, and whether the crystal can be so doped or so heated isn't calculated."], "caution": "Some of these results are doubtful; see the notes after them.", "values": {"net_doping_per_cm3": [1e+18, 1e+19, 1e+20, 1e+21], "seebeck_coefficient_microvolt_per_K": {"300 K": [44, 43, 33, -30], "600 K": [39, 38, 28, -47], "900 K": [28, 28, 20, -48]}, "seebeck_coefficient_with_scattering_by_density_of_states_microvolt_per_K": {"300 K": [-30, -31, -42, -17], "600 K": [-28, -29, -34, -24], "900 K": [-22, -22, -25, -25]}, "seebeck_coefficient_by_axis_microvolt_per_K": {"a": {"300 K": [-4, -5, -14, -35], "600 K": [-35, -35, -43, -63], "900 K": [-58, -58, -63, -79]}, "b": {"300 K": [48, 47, 39, -23], "600 K": [52, 51, 44, -31], "900 K": [51, 50, 44, -19]}, "c": {"300 K": [139, 140, 142, -27], "600 K": [154, 154, 155, -25], "900 K": [145, 145, 144, 7]}}, "conductivity_over_relaxation_time_1e18_per_ohm_m_s": {"300 K": [34, 33, 32, 53], "600 K": [42, 42, 41, 54], "900 K": [52, 51, 51, 59]}, "conductivity_over_relaxation_time_by_axis_1e18_per_ohm_m_s": {"a": {"300 K": [33, 33, 33, 86], "600 K": [43, 43, 44, 86], "900 K": [54, 54, 56, 90]}, "b": {"300 K": [53, 53, 50, 66], "600 K": [64, 64, 61, 67], "900 K": [75, 75, 73, 72]}, "c": {"300 K": [15, 14, 12, 7.5], "600 K": [20, 20, 17, 9.1], "900 K": [26, 25, 23, 14]}}, "undoped_seebeck_coefficient_microvolt_per_K": {"300 K": 44, "600 K": 39, "900 K": 29}, "undoped_seebeck_coefficient_with_scattering_by_density_of_states_microvolt_per_K": {"300 K": -30, "600 K": -28, "900 K": -22}, "undoped_seebeck_coefficient_by_axis_microvolt_per_K": {"a": {"300 K": -4, "600 K": -35, "900 K": -58}, "b": {"300 K": 48, "600 K": 52, "900 K": 51}, "c": {"300 K": 139, "600 K": 154, "900 K": 146}}, "undoped_conductivity_over_relaxation_time_1e18_per_ohm_m_s": {"300 K": 34, "600 K": 42, "900 K": 52}, "undoped_conductivity_over_relaxation_time_by_axis_1e18_per_ohm_m_s": {"a": {"300 K": 33, "600 K": 43, "900 K": 54}, "b": {"300 K": 53, "600 K": 64, "900 K": 75}, "c": {"300 K": 15, "600 K": 20, "900 K": 26}}, "undoped_carriers_of_each_sign_per_cm3": {"300 K": 2.6e+20, "600 K": 3.5e+20, "900 K": 4.8e+20}, "fermi_level_above_the_conduction_band_bottom_eV": {"300 K": [0.26, 0.26, 0.27, 0.44], "600 K": [0.28, 0.28, 0.29, 0.44], "900 K": [0.29, 0.29, 0.3, 0.43]}, "conductivity_mass_in_electron_masses": {"300 K": [0.39, 0.39, 0.4, 0.53], "600 K": [0.44, 0.44, 0.45, 0.54], "900 K": [0.49, 0.49, 0.49, 0.58]}, "seebeck_mass_in_electron_masses": {"300 K": [0.76, 0.77, 0.8, 1.0], "600 K": [0.83, 0.83, 0.85, 1.0], "900 K": [0.9, 0.9, 0.92, 1.0]}, "highest_power_factor_over_relaxation_time_1e10_W_per_m_K2_s": {"300 K": 5.0, "600 K": 12, "900 K": 13}, "doping_at_that_power_factor_per_cm3": {"300 K": 9e+20, "600 K": 1e+21, "900 K": 1e+21}, "seebeck_coefficient_at_that_power_factor_microvolt_per_K": {"300 K": -32, "600 K": -47, "900 K": -48}, "overlap_of_these_bands_eV": 0.29}, "structure": {"origin_choice": 2, "cell": {"a": 6.479, "b": 10.573, "c": 12.61}, "sites": [["Ba", "8a", 0.125, 0.125, 0.125], ["Ru", "16g", 0.125, 0.125, 0.5012], ["Ge", "16f", 0.125, 0.4487, 0.125]], "relaxed_in": "r²SCAN", "starting_structure": "a calculated one from the Materials Project"}, "ground_state": {"method": "r²SCAN", "program": "dft", "energy_above_hull_meV_per_atom": 0, "magnetic_order": "none"}, "notes_on_the_results": {"notes": ["The bands are r²SCAN's, corrected by a fit to HSE06's own levels at 62 k-points. Near the edges the fit misses a point that is left out of it by about 20 meV, on average.", "The bands have an overlap of 0.29 eV, against an overlap of 0.28 eV in r²SCAN with spin–orbit coupling. A narrow gap or an overlap can change much with the method, and these results with it.", "Within 0.3 eV of their bottom, the conduction bands have minima at a point near k = (0, 0, 0.78) (2 valleys) and at Γ (one valley, 0.25 eV higher). Here k is in the reciprocal axes of the conventional cell. Near the conduction band's bottom the fit misses one of HSE06's own levels by 27 meV, so a valley there may be only the fit's, and the electrons' masses and coefficients may be well off. Valleys with a barrier of under 15 meV between them count as one.", "If the real crystal has a gap, even HSE06 may leave it too narrow or closed, since the structure was relaxed without one, which can move the bonds that set it.", "The undoped crystal's own electrons and holes change the coefficient by 10 μV/K or more up to 10²⁰ per cm³ at 300 K, up to 10²¹ at 600 K and up to 10²¹ at 900 K, and the second set's often at heavier doping and lower temperature too. Those values, of which some even have their sign reversed, hang on the overlap, and on giving electrons and holes the same relaxation time.", "The undoped values hang on the overlap, and the coefficient above all on the assumption that electrons and holes have the same relaxation time. At 300, 600 and 900 K the two sets disagree even in its sign, so the bands alone don't settle it.", "The highest power factor is sought among the dopings of 10¹⁷ to 10²¹ per cm³ that give the coefficient the carriers' own sign, and leave the Fermi level within 0.5 eV of the overlap. At 600 and 900 K it is still rising at one of those limits. At 300, 600 and 900 K its coefficient is under 100 μV/K in size, so the carriers' own conduction of heat would leave a poor thermoelectric."]}, "run_times": {"this_property": ["r²SCAN+SOC single point with band energies, 14 runs (10 atoms, 240 k-points): from 20 s (bands at 8 k-points) to 57 s (bands at 86 k-points) on 16 vCPUs (AMD EPYC), summing to 9.0 min.", "Gaussian-process model of a hybrid's correction to the bands, 5 runs: 2 to 3 s each on 4 vCPUs (AMD EPYC), summing to 14 s.", "HSE06+SOC single point with band energies, 5 runs (10 atoms, 3×3×3 k-mesh, light settings): from 7.8 min (bands at 9 k-points) to 11 min (bands at 12 k-points) on 16 vCPUs (AMD EPYC), summing to 48 min.", "BoltzTraP2, band interpolation and Boltzmann transport (10 atoms, 10 bands, 769 irreducible k-points): 21 s on 4 vCPUs (AMD EPYC).", "BoltzTraP2, band interpolation and search for valleys (10 atoms, 10 bands, 769 irreducible k-points): 18 s on 4 vCPUs (AMD EPYC).", "Together these used 15 vCPU-hours."]}}